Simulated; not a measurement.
{"formula": "MgSc2S4", "space_group": "Fd-3m", "property": "spin–orbit splittings at the band edges", "method": {"name": "r²SCAN with spin–orbit coupling", "program": "dft", "known_error": "In our tests on 11 semiconductors with no atom heavier than tellurium, r²SCAN's split-off energies were typically 5% under the measured ones (in Carrier and Wei, arXiv:cond-mat/0403409), while its gaps are usually too narrow, and its spin splittings have had only one test against measurement (Sakano et al., arXiv:1205.3005)."}, "notes": ["The bands, and so the gap, were made self-consistent with spin–orbit coupling, with no atom moved.", "The crystal has an inversion, which with time reversal keeps every level twofold, so no band's spins are split.", "The remaining notes are on the crystal's structure and ground state.", "The gap in r²SCAN is typically 20 to 30% too narrow, by our tests."], "structure": {"origin_choice": 2, "cell": {"a": 10.663}, "sites": [["Mg", "8a", 0.125, 0.125, 0.125], ["Sc", "16d", 0.5, 0.5, 0.5], ["S", "32e", 0.2577, 0.2577, 0.2577]], "relaxed_in": "r²SCAN", "starting_structure": "a measured one from the Crystallography Open Database"}, "values": {"r²SCAN_gap_without_the_coupling_eV": 1.99, "r²SCAN_gap_with_the_coupling_eV": 1.96, "valence_top_at": "Γ", "conduction_bottom_at": "Γ", "valence_split_off_energy_eV": 0.092, "valence_spin_splitting_meV": 0, "valence_spin_splitting_coefficient_α_eV_Å": 0, "conduction_spin_splitting_meV": 0, "conduction_spin_splitting_coefficient_α_eV_Å": 0}, "measured": ["Measured: band gap 3.0 eV (powder, 300 K, optical)."], "ground_state": {"method": "r²SCAN", "program": "dft", "energy_above_hull_meV_per_atom": 0, "magnetic_order": "none"}, "notes_on_the_results": {"notes": ["Without the coupling, the valence edge at Γ is a threefold level. With it, the edge there is fourfold, counting spins, and a twofold level lies 92 meV lower, which is the split-off energy.", "Without the coupling, the conduction edge isn't a threefold level that lies clear of the other bands, so it gets no split-off energy."]}, "run_times": {"this_property": ["r²SCAN+SOC single point with band energies (14 atoms, 3×3×3 k-mesh, with a search for the band edges): 38 s on 16 vCPUs (Intel Xeon)."]}}